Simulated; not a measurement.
{"title": "Infrared bands of the groups that end Ge(111), with one H on each top Ge atom", "sort": "a face's ending", "surface": "Ge(111), with one H on each top Ge atom", "series": [{"series": "faces that are ended with H", "what_changes": "the surface", "here": "Ge(111), with one H on each top Ge atom"}], "method": {"structures": "The slab was cut from the bulk crystal, with 3 bilayers and an H-capped back. The lowest bilayer and its H are held. r²SCAN+rVV10 in our DFT code relaxed the slab. The periodic cell is 12.00 by 12.00 Å at 120°, with about 10 Å of vacuum along z. For this record each method relaxed all but the 27 held atoms again, in that same cell, by our quasi-Newton optimiser on VASP's forces, to 0.015 eV/Å unless a doubt says otherwise.", "dft": "Plane-wave PAW DFT in VASP 6.6.1, with a cutoff of 520 eV, a 2×2 mesh of k-points shifted from Γ by 0.5 and 0.5 of a step, Gaussian smearing of 0.01 eV, a dipole correction, and no spin unless a note says so. The slab's Ge has no semicore shells, but for some or all of the atoms that move. A value is r²SCAN+rVV10's unless it names another method.", "vibrations": "Each method's force constants are from central differences of its forces, at ±0.03 Å, or ±0.015 Å for an H on C, N, O, F or another H. Only the atoms whose positions are listed move: the top's ending groups, and usually the atoms that hold them. The others are held in place, and atoms that a translation of the slab relates share their constants.", "bands": "A band gathers nearby modes with one assignment, and gives their summed intensity and their mean wavenumber, weighted by the intensities of r²SCAN+rVV10's modes. Another method's modes, and those with every moving H replaced by D, are matched by overlap, and left out where that is poor. Modes under 300 cm⁻¹ aren't given, nor the slab's own, nor most that are dark because like groups move out of phase. A band's coupling is the kinetic energy that the held neighbours would have as free masses, as a share of its own. It's stated from 4%, where the band is less sure, and the band is left out from 8%, or from 30% for a ligand's own motion. Some that are given still lie among the slab's own phonons, and would mix with them.", "assignments": "Our code makes the assignments, by each bond's share of the potential energy and the bends' kinetic energies. Shares are rough for bends, and for bonds in a ring or a bridge, so a name with a share under half is unsure too. “On” lists a group's bonded neighbours, and a dash says nothing of a bond's order. A force constant is the Cartesian one between the bond's two atoms, along the bond, and not a valence one.", "intensities": "An intensity is the usual double-harmonic one, per mole of cells, for only the named directions of the field. The normal one is from the slope of the whole cell's dipole, so it includes the slab's screening, and is that for a field in the vacuum. That slope is found from the forces in fields of ±0.1 V/Å. No in-plane one is given for a structure with spin, a gap under 0.5 eV or Born charges that failed our checks, where a band that looks weak may be strong for a field along the surface.", "anharmonicity": "“With anharmonicity” is an estimate for stretches of H, which takes each bond as a Morse oscillator whose exponent is from DFT's forces at ±0.06 Å, with one exponent for all of a carbon's H. It's rough for hydrogen-bonded groups."}, "known_errors": ["Against 31 measured bands of groups on semiconductors, r²SCAN+rVV10's wavenumbers (with anharmonicity for stretches of H, and otherwise harmonic) are a median 0.6% off, or 12 cm⁻¹, with 12 too high. 30 are within 6%, and the worst is 7% off. Of 23 differences of 20 cm⁻¹ or more between like bands, 23 have the right sign, and their median error is 30%. That passed our marks, which were a median of 2.5%, nine in ten within 6%, four signs in five, and differences to 50%.", "Intensities weren't checked on surfaces. In 21 measured bands of 8 small gases, r²SCAN+rVV10's are a median 18% off, and lie between 0.7 and 1.6 times the measured ones, which are themselves unsure by 10 to 20%.", "On 10 structures, letting one more shell of atoms move moved the bands above 1200 cm⁻¹ by a median of under 0.1% (at most 0.9%), and moved or split the lower ones by a median 0.7% (at most 7.4%). The former's intensities of over 10 km/mol changed by a median of under 1% (at most 87%).", "On 10 structures, a cutoff of 800 eV with finer grids (or on a metal a finer k-mesh and semicore shells) moved the bands above 1200 cm⁻¹ by a median 0.4% (at most 0.9%), and moved or split the lower ones by a median 0.2% (at most 2.1%). The former's intensities of over 10 km/mol changed by a median 3% (at most 25%).", "Wavenumbers are unscaled, and are for this one structure at rest, with its periodic images moving in phase. Overtones, Fermi resonances, line widths, temperature, other conformers and sites, and coupling to groups that are held are all left out."], "on_this_surface": {"moving_atoms": "Ge₉H₉", "modes_given": "27 of 54", "bands": [{"assignment": "Ge–H stretch of GeH on three Ge", "at": "Ge46 Ge47 Ge48 Ge49 Ge50 Ge51 Ge52 Ge53 Ge54", "modes": 9, "harmonic_per_cm": {"r²SCAN+rVV10": 2057, "rev-vdW-DF2": 1964, "PBEsol": 1996}, "range_per_cm": [2041, 2057], "with_anharmonicity_per_cm": 1976, "harmonic_with_D_per_cm": 1464, "normal_intensity_km_per_mol": {"r²SCAN+rVV10": 240, "rev-vdW-DF2": 220, "PBEsol": 190}, "bond_Å": {"r²SCAN+rVV10": 1.544, "rev-vdW-DF2": 1.56, "PBEsol": 1.553}, "force_constant_eV_per_Å2": 14.9}, {"assignment": "bend of GeH on three Ge", "at": "Ge46 Ge47 Ge48 Ge49 Ge50 Ge51 Ge52 Ge53 Ge54", "modes": 18, "harmonic_per_cm": {"r²SCAN+rVV10": 567, "rev-vdW-DF2": 534, "PBEsol": 540}, "range_per_cm": [561, 576], "harmonic_with_D_per_cm": 405, "normal_intensity_km_per_mol": {"r²SCAN+rVV10": 0.0, "rev-vdW-DF2": 0.0, "PBEsol": 0.0}}], "agreement": "rev-vdW-DF2's wavenumbers lie a mean 5.2% below r²SCAN+rVV10's. PBEsol's wavenumbers lie a mean 3.9% below r²SCAN+rVV10's.", "positions_Å": "Ge46 4.00 6.93 13.59; Ge47 2.00 10.39 13.59; Ge48 0.00 13.86 13.59; Ge49 2.00 17.32 13.59; Ge50 6.00 10.39 13.59; Ge51 4.00 13.86 13.59; Ge52 6.00 17.32 13.59; Ge53 4.00 20.78 13.59; Ge54 2.00 3.46 13.59; H64 4.00 6.92 15.14; H65 2.01 10.39 15.14; H66 0.00 13.86 15.14; H67 2.01 17.32 15.14; H68 6.00 10.39 15.14; H69 4.00 13.85 15.14; H70 6.01 17.32 15.14; H71 4.00 20.78 15.14; H72 2.01 3.46 15.14"}, "run_times": ["r²SCAN+rVV10 relaxation in VASP, after a rough warm-up in PBEsol (72 atoms): 801 s on 32 vCPUs (AMD EPYC).", "r²SCAN+rVV10 force constants and dipole derivatives by finite differences in VASP, after a rough warm-up in PBEsol (72 atoms): 3,988 s on 32 vCPUs (AMD EPYC).", "r²SCAN+rVV10 forces in two fields along the normal in VASP, after a rough warm-up in PBEsol (72 atoms): 754 s on 32 vCPUs (AMD EPYC).", "rev-vdW-DF2 relaxation in VASP, after a rough warm-up in PBEsol (72 atoms): 967 s on 16 vCPUs (AMD EPYC).", "rev-vdW-DF2 force constants and dipole derivatives by finite differences in VASP, after a rough warm-up in PBEsol (72 atoms): 4,384 s on 16 vCPUs (AMD EPYC).", "rev-vdW-DF2 forces in two fields along the normal in VASP, after a rough warm-up in PBEsol (72 atoms): 839 s on 16 vCPUs (AMD EPYC).", "PBEsol relaxation in VASP, after a rough warm-up in PBEsol (72 atoms): 419 s on 16 vCPUs (AMD EPYC).", "PBEsol force constants and dipole derivatives by finite differences in VASP, after a rough warm-up in PBEsol (72 atoms): 2,335 s on 16 vCPUs (Intel Xeon).", "PBEsol Born charges by perturbation theory in VASP, after a rough warm-up in PBEsol (72 atoms): 3,525 s on 16 vCPUs (AMD EPYC).", "PBEsol forces in two fields along the normal in VASP, after a rough warm-up in PBEsol (72 atoms): 445 s on 16 vCPUs (AMD EPYC)."]}